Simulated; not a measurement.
{"formula": "Mo0.95Pt0.05S2", "space_group": "R3m", "property": "random alloy", "of": {"alloy": "Mo1-xPtxS2", "x": 0.05}, "method": {"name": "r²SCAN+rVV10 on a special quasirandom cell of 60 atoms, at 0 K and without the entropy of mixing; the gap is HSE06's without spin–orbit coupling, from that cell's highest filled level to its lowest empty one", "program": "The DFT code, and icet 4.0 for the arrangement", "known_error": "We have no test on such magnets, and in our tests on 44 magnetic insulators of 3d metals HSE06 missed the measured gap by 0.7 eV on average."}, "notes": ["The gap is that of one small arrangement, whose outermost levels may lie on a few atoms, so it can differ in a larger cell.", "In our tests two codes' mixing energies differed by up to 1.3 meV per atom, which here would be 0.08 eV in the interaction parameter.", "Without a U, r²SCAN's gap in a compound with moments on an open d shell can be several times too narrow, or missing.", "HSE06 can hold up the moments of an open d shell, and open a false gap in a compound that is really a metal, or make a real gap far too wide.", "Spin–orbit coupling is left out, which may narrow the gap.", "The cell holds a single Pt atom, so it shows an isolated impurity and no clusters.", "The distances are means over each shared site's 6 nearest atoms.", "The formation energy is relative to bcc Mo, fcc Pt and orthorhombic S₈."], "caution": "Some of these results are doubtful; see the notes after them.", "values": {"band_gap_eV": 0.88, "mixing_energy_meV_per_atom": 24.5, "interaction_parameter_eV_per_shared_site": 1.549, "formation_energy_eV_per_atom": -0.909, "net_spin_moment_μB_per_atom": 0.0, "mean_sizes_of_spin_moments_in_atomic_spheres_μB": {"Mo": 0.06}, "density_g_per_cm3": 5.02, "volume_Å3_per_atom": 18.2, "volume_above_vegards_law_percent": 0.9, "mean_nearest_neighbour_distances_Å": {"Mo–S": 2.41, "Pt–S": 2.53}}, "structure": {"cell": {"a": 3.193, "c": 18.553}, "sites": [[{"Mo": 0.95, "Pt": 0.05}, "3a", 0, 0, 0], ["S", "3a", 0, 0, 0.2493], ["S", "3a", 0, 0, 0.4165]], "relaxed_in": "r²SCAN+rVV10", "starting_structure": "one between the relaxed MoS2 and PtS2, both begun in the structure of MoS2, which is a measured one from the Crystallography Open Database"}, "ground_state": {"method": "r²SCAN+rVV10", "program": "dft", "energy_above_hull_meV_per_atom": 55}, "notes_on_the_results": {"notes": ["PtS2 keeps this space group, but differs much from MoS2 in its atoms' places or its cell's shape, and the mixing energy and Vegard's law are taken from that form.", "Among measured and predicted phases the hull is of MoS2 (P6_3/mmc) and PtS2 (P-3m1), and lies 30 meV per atom below those end members.", "Neither end member was found to have moments, and the cell was started with parallel spins on Pt. Another cell, which was started without spin, gave a mixing energy of 25.3 meV per atom, at x = 0.05. No other start was tried, so a lower state may exist.", "Of its spins, 2 of the 4 on Mo ended against the net moment, and none had turned over.", "The structure is the supercell's average, in MoS2's symmetry, and the atoms lie up to 0.61 Å from its sites. A learned potential took the relaxation's first steps, and DFT finished it."]}, "run_times": {"this_property": ["r²SCAN+rVV10 single point (3 atoms, 196 k-points, spin-polarised): 3 s on 4 vCPUs (AMD EPYC).", "r²SCAN+rVV10 relaxation, 2 runs (3 atoms): 4 s (196 k-points, 8 steps) and 4 s (722 k-points, 3 steps) on 4 vCPUs (AMD EPYC).", "r²SCAN+rVV10 single point with band energies, 2 runs (3 atoms, 196 k-points): 3 s (bands at 38 k-points) and 4 s (bands at 151 k-points) on 4 vCPUs (AMD EPYC).", "The learned potential PET-MAD, first guess at the structure, which DFT may not use (3 atoms): 13 s on 4 vCPUs (AMD EPYC).", "r²SCAN+rVV10 single point, 8 runs: from 7 s (3 atoms, 784 k-points, light settings) to 14 s (3 atoms, 700 k-points, spin-polarised, light settings) on 4 vCPUs (Intel Xeon), summing to 81 s.", "r²SCAN+rVV10 single point, 4 runs: from 10 s (6 atoms, 350 k-points, spin-polarised, light settings) to 14 min (60 atoms, 180 k-points, spin-polarised) on 16 vCPUs (Intel Xeon), summing to 23 min.", "r²SCAN+rVV10 relaxation, 4 runs (3 atoms): from 10 s (864 k-points, 2 steps) to 18 s (864 k-points, 9 steps) on 4 vCPUs (Intel Xeon), summing to 49 s.", "r²SCAN+rVV10 relaxation, 3 runs: from 18 s (3 atoms, 4,000 k-points, 6 steps) to 20 min (60 atoms, 36 k-points, spin-polarised, 7 steps) on 16 vCPUs (Intel Xeon), summing to 24 min.", "r²SCAN+rVV10 single point with band energies (3 atoms, 864 k-points, bands at 396 k-points): 11 s on 4 vCPUs (Intel Xeon).", "r²SCAN+rVV10 single point with band energies, 3 runs (60 atoms, 180 k-points, spin-polarised): from 12 min (bands at 15 k-points) to 16 min (bands at 29 k-points) on 16 vCPUs (Intel Xeon), summing to 45 min.", "The learned potential PET-OMat, relaxations of the shaken end members, with the choice of their supercell (60 atoms): 2.8 min on 4 vCPUs (AMD EPYC).", "icet and the learned potential PET-OMat, search for a special quasirandom structure, and its relaxation to start DFT from (60 atoms): 64 s on 4 vCPUs (AMD EPYC).", "r²SCAN+rVV10 relaxation, unconverged (60 atoms, 36 k-points, spin-polarised, 6 steps): 15 min on 16 vCPUs (AMD EPYC).", "HSE06 single point with band energies, 2 runs (60 atoms, 8 k-points, bands at 1 k-point, spin-polarised): 84 s to 4.8 min each on 32 vCPUs.", "PBEsol+U single point, 2 runs (60 atoms, 4 k-points, spin-polarised): 20 to 21 s each on 16 vCPUs (Intel Xeon).", "PBEsol+U search for the lowest filling of the orbitals (60 atoms, 4 k-points, spin-polarised, light settings): 83 s on 16 vCPUs (AMD EPYC).", "Together these used 33 vCPU-hours.", "Its runs, timed or not, include those on its pure end members."]}}